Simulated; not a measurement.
{"material": "amorphous Si₈₆Mg₁₄ oxynitride with 66% N", "family": "silicate glasses and oxynitrides", "design": {"base": "Si", "second": "Mg", "second_percent": 14, "third": null, "third_percent": 0, "fourth": null, "fourth_percent": 0, "nitrogen": 66}, "nominal_atomic_percent": {"Mg": 5.84, "N": 38.48, "O": 19.82, "Si": 35.86}, "method": "One cell of this glass, which learned potentials quenched from the melt and DFT then relaxed. One cell's values scatter about the glass's. Springs kept the hot anions from pairing. So fast a quench leaves more disorder than a real glass has, and the composition may really crystallise or unmix. VASP then calculated the cells in r²SCAN+rVV10 at one k-point, without spin. A cell counts as relaxed if no force is over 0.15 eV/Å. A learned potential proposes how the ions follow a strain or a field, and directions in which it slides are pinned. That can leave one cell's modulus a fifth too high. The moduli are Voigt's averages, an upper bound. Neighbours are counted within 1.32 times the cation's usual distance to its three nearest anions, and their means are over the cations. The mean bond length averages each kind of bond's median. The formation energy is from the elements' crystals and molecules, whose runs had their own cutoff and k-meshes, with no correction. The electrons' responses are plain r²SCAN's. The spectrum is of independent electrons on a finer mesh, with the empty bands raised by HSE06's shift. Tauc's line is fitted where α is 30,000 to 200,000 per cm, and no gap is given where it ends well below the cells' lowest transitions. The index is at 633 nm, from ε∞ in a finite field, with that spectrum's dispersion.", "check_against_measurements": {"summary": "Against measurements on dense films and bulk glasses of oxides and oxynitrides, this method's mean error, and its root-mean-square error in a change, were: density 1% low and 5% (45 cases); Young's modulus 18% low and 21% (29 cases); index 1% high and 3% (34 cases); dielectric constant κ 3% low and 37% (76 cases); Tauc gap 13% low and 23% (31 cases, and 1 with no value). Over amorphous materials of all sorts, they were 1% high and 2% for 50 bond lengths, and 1% high and 13% for 53 coordination numbers. No formation energy or thermal conductivity was compared.", "properties": {"density": {"bar": "met", "least_change_taken_as_resolved": "12%"}, "Young's modulus": {"bar": "missed, with an error in a change of 21% (23% among films), against a bar of 11% and 64% for predicting no change", "least_change_taken_as_resolved": "26%"}, "refractive index": {"bar": "missed, with an error in a change of 4.1% among films, against a bar of 3.5% and 19% for predicting no change", "least_change_taken_as_resolved": "7%"}, "dielectric constant κ": {"bar": "missed, with an error in a change of 37% (45% among films), against a bar of 15% and 90% for predicting no change", "least_change_taken_as_resolved": "45%"}, "Tauc gap": {"bar": "missed, with an error in a change of 23%, against a bar of 9% and 39% for predicting no change", "least_change_taken_as_resolved": "26%"}, "mean bond length": {"bar": "missed, with an error in a change of 2.7% among films, against a bar of 2% and 22% for predicting no change", "least_change_taken_as_resolved": "4%"}, "mean coordination number": {"bar": "missed, with an error in a change of 13% (15% among films), against a bar of 10% and 69% for predicting no change", "least_change_taken_as_resolved": "17%"}}}, "atoms_in_the_cell": {"Mg": 6, "N": 40, "O": 20, "Si": 37}, "density_g_per_cm3": 2.747, "youngs_modulus_gpa": 164.821, "mean_coordination": 4.047, "mean_bond_length_angstrom": 1.778, "formation_energy_ev_per_atom": -1.627, "bulk_modulus_gpa": 112.635, "shear_modulus_gpa": 65.608, "failures": [], "structure_from_the_learned_potential": {"cubic_cell_side_angstrom": 10.792, "positions_angstrom": {"Mg": [[9.244, 5.027, 10.257], [10.464, 2.698, 4.596], [5.522, 3.942, 5.525], [6.28, 4.681, 9.524], [5.175, 1.058, 3.045], [3.526, 0.491, 5.703]], "N": [[2.293, 5.365, 7.192], [7.492, 1.18, 0.259], [7.818, 0.505, 5.644], [5.156, 9.847, 5.443], [4.293, 6.382, 9.192], [0.532, 0.643, 3.381], [2.704, 7.533, 0.348], [9.28, 1.611, 7.784], [3.302, 1.005, 7.648], [5.422, 4.935, 7.323], [7.946, 3.469, 9.334], [5.58, 3.192, 10.77], [9.29, 6.82, 4.221], [8.084, 5.747, 7.538], [9.092, 7.945, 9.06], [7.065, 5.558, 5.237], [5.893, 7.608, 7.13], [4.171, 9.09, 8.012], [4.667, 0.84, 1.135], [8.582, 2.625, 3.787], [1.656, 3.436, 3.182], [6.837, 7.374, 2.724], [1.837, 0.937, 1.422], [3.001, 10.202, 10.134], [3.464, 7.429, 5.623], [7.56, 3.173, 6.376], [3.267, 1.666, 3.986], [1.987, 9.864, 5.229], [0.979, 9.116, 1.206], [1.09, 2.887, 8.22], [5.158, 5.772, 1.01], [7.717, 6.268, 0.041], [10.037, 4.464, 5.847], [10.206, 7.264, 6.497], [7.509, 5.039, 2.633], [1.231, 5.871, 4.576], [6.788, 10.26, 3.259], [7.833, 9.074, 0.798], [10.541, 5.451, 8.708], [3.702, 4.563, 4.87]], "O": [[2.832, 2.001, 10.144], [6.267, 8.251, 9.744], [10.076, 2.166, 10.215], [0.777, 8.65, 9.29], [5.937, 2.212, 4.542], [10.612, 0.879, 5.756], [10.174, 9.35, 4.577], [3.648, 3.654, 8.555], [2.53, 8.029, 3.136], [4.321, 3.524, 2.441], [1.074, 6.179, 1.955], [3.13, 4.733, 0.302], [9.762, 0.177, 1.346], [10.159, 4.502, 2.959], [5.345, 0.611, 9.367], [0.448, 0.19, 8.746], [7.746, 8.667, 5.377], [9.092, 10.333, 9.713], [9.604, 9.749, 7.225], [8.842, 3.558, 1.011]], "Si": [[10.461, 6.034, 5.278], [7.09, 8.973, 2.305], [6.528, 6.116, 6.828], [2.759, 2.307, 8.559], [3.336, 3.403, 3.744], [8.365, 4.706, 6.16], [8.508, 2.47, 10.63], [3.882, 5.134, 8.012], [5.145, 7.836, 8.676], [7.695, 6.297, 3.8], [2.709, 5.752, 5.533], [7.497, 2.06, 4.927], [3.967, 10.644, 8.729], [0.508, 10.689, 1.766], [8.509, 10.588, 0.382], [0.875, 4.568, 7.871], [6.807, 9.989, 4.959], [6.773, 6.09, 1.463], [8.125, 2.757, 7.884], [5.728, 1.471, 10.763], [4.561, 4.096, 0.943], [8.677, 3.83, 2.634], [1.885, 1.643, 2.963], [0.909, 4.993, 3.064], [9.243, 0.4, 6.594], [9.304, 8.194, 5.316], [1.904, 8.951, 10.433], [3.761, 6.24, 0.044], [7.814, 7.871, 10.229], [1.744, 7.669, 1.755], [2.606, 8.478, 4.652], [10.19, 9.494, 8.826], [4.672, 8.561, 6.414], [0.505, 10.503, 4.778], [3.156, 0.772, 0.382], [9.532, 6.673, 7.999], [10.709, 1.69, 8.789]]}}, "structure_relaxed_by_dft": {"cubic_cell_side_angstrom": 10.768, "positions_angstrom": {"Mg": [[9.262, 5.037, 10.277], [10.424, 2.712, 4.565], [5.523, 3.935, 5.518], [6.3, 4.683, 9.477], [5.155, 1.047, 3.05], [3.525, 0.493, 5.684]], "N": [[2.296, 5.346, 7.17], [7.477, 1.188, 0.25], [7.787, 0.488, 5.644], [5.128, 9.826, 5.422], [4.287, 6.37, 9.184], [0.512, 0.668, 3.372], [2.68, 7.511, 0.347], [9.259, 1.594, 7.771], [3.306, 1.015, 7.622], [5.412, 4.921, 7.311], [7.967, 3.475, 9.318], [5.588, 3.206, 10.739], [9.275, 6.809, 4.204], [8.062, 5.737, 7.541], [9.079, 7.931, 9.052], [7.055, 5.532, 5.228], [5.857, 7.584, 7.106], [4.161, 9.082, 7.994], [4.66, 0.852, 1.133], [8.539, 2.597, 3.781], [1.689, 3.445, 3.135], [6.835, 7.364, 2.72], [1.826, 0.928, 1.414], [3.005, 10.176, 10.113], [3.448, 7.417, 5.592], [7.53, 3.145, 6.375], [3.257, 1.661, 3.968], [1.971, 9.847, 5.204], [0.95, 9.104, 1.182], [1.09, 2.875, 8.193], [5.137, 5.777, 1.034], [7.694, 6.248, 0.039], [10.008, 4.451, 5.843], [10.181, 7.244, 6.484], [7.504, 5.027, 2.623], [1.236, 5.85, 4.557], [6.757, 10.244, 3.257], [7.803, 9.059, 0.791], [10.528, 5.439, 8.707], [3.713, 4.559, 4.854]], "O": [[2.813, 1.99, 10.12], [6.25, 8.236, 9.719], [10.081, 2.142, 10.199], [0.795, 8.608, 9.234], [5.902, 2.192, 4.551], [10.587, 0.896, 5.747], [10.133, 9.346, 4.553], [3.633, 3.659, 8.564], [2.5, 8.004, 3.107], [4.37, 3.504, 2.445], [1.001, 6.175, 1.934], [3.115, 4.72, 0.332], [9.711, 0.186, 1.369], [10.143, 4.441, 3.002], [5.342, 0.624, 9.336], [0.465, 0.172, 8.71], [7.715, 8.634, 5.359], [9.098, 10.314, 9.695], [9.589, 9.711, 7.192], [8.858, 3.549, 1.015]], "Si": [[10.441, 6.015, 5.262], [7.076, 8.963, 2.303], [6.517, 6.104, 6.814], [2.753, 2.309, 8.537], [3.355, 3.396, 3.729], [8.348, 4.678, 6.167], [8.514, 2.467, 10.605], [3.877, 5.125, 7.999], [5.123, 7.824, 8.657], [7.683, 6.282, 3.796], [2.714, 5.744, 5.514], [7.466, 2.04, 4.931], [3.961, 10.632, 8.702], [0.489, 10.678, 1.76], [8.484, 10.57, 0.372], [0.889, 4.559, 7.872], [6.777, 9.959, 4.956], [6.758, 6.081, 1.466], [8.077, 2.71, 7.888], [5.722, 1.483, 10.737], [4.565, 4.092, 0.949], [8.653, 3.804, 2.635], [1.876, 1.654, 2.946], [0.908, 4.98, 3.046], [9.22, 0.393, 6.577], [9.282, 8.18, 5.308], [1.902, 8.932, 10.39], [3.749, 6.227, 0.057], [7.793, 7.853, 10.206], [1.695, 7.654, 1.732], [2.561, 8.447, 4.63], [10.179, 9.466, 8.793], [4.644, 8.543, 6.396], [0.494, 10.495, 4.761], [3.15, 0.769, 0.387], [9.518, 6.655, 7.992], [10.698, 1.675, 8.76]]}}, "run_times": ["melt and quench on the learned potential PET-MAD-S 1.6 (with VASP's single points, to correct its pressure), 6 runs (98 to 103 atoms): 6,668 to 7,088 s each on 4 vCPUs (AMD EPYC).", "r²SCAN+rVV10 relaxation in VASP, 6 runs (98 to 103 atoms): 164 to 511 s each on 16 vCPUs (AMD EPYC, Intel Xeon).", "r²SCAN response to a field in VASP, 4 runs (98 to 101 atoms): 698 to 1,224 s each on 16 vCPUs (AMD EPYC, Intel Xeon).", "r²SCAN+rVV10 force constants in VASP, 4 runs (98 to 101 atoms): 431 to 629 s each on 16 vCPUs (AMD EPYC, Intel Xeon).", "r²SCAN+rVV10 elastic constants in VASP, 6 runs (98 to 103 atoms): 603 to 1,302 s each on 16 vCPUs (AMD EPYC).", "HSE06 levels in VASP, 4 runs (98 to 101 atoms): 104 to 166 s each on 16 vCPUs (AMD EPYC, Intel Xeon).", "r²SCAN optical spectrum in VASP, 4 runs (98 to 101 atoms): 480 to 856 s each on 16 vCPUs (AMD EPYC)."]}